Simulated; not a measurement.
{"formula": "Na2YbCdSb2", "space_group": "Pmc2_1", "property": "surface energy and work function", "of": {"face": "(0 1 0)", "terminations": ["Na, with Na at 1.41 Å beneath it as cut", "Sb, with Na at 0.11 Å beneath it as cut"]}, "method": {"name": "r²SCAN+rVV10 on a slab", "program": "dft", "known_error": "In our r²SCAN tests, work functions were 0.2 eV too low on average and up to 0.7 (37 faces of 16 crystals), and five elements' mean surface energies within 21% of measurement; compounds' are untested."}, "notes": ["The surface stress is rough: in our test on one face of a metal, it went from 0.8 to 1.9 N/m with the mesh and the thickness.", "The slab's two sides differ, so its energy and stress are their means, and any pair of numbers is in the order of the terminations.", "The slab is bare and stoichiometric. A learned potential (PET-OMat) chose its cut and starting positions, from which r²SCAN+rVV10 relaxed it, with its middle held. A reconstruction may have been missed, and no other thickness was tried.", "The values leave out spin–orbit coupling.", "The remaining notes are on the crystal's structure and ground state.", "r²SCAN binds trivalent Yb too weakly, by about 0.6 eV for each Yb atom beyond its usual error, and divalent YbCl₂ by 0.4, in our tests against measurement.", "r²SCAN puts ytterbium's filled 4f states too high, so the real gap may be much wider than r²SCAN's."], "structure": {"cell": {"a": 4.616, "b": 9.124, "c": 7.695}, "sites": [["Na", "2a", 0, 0.1696, 0], ["Na", "2b", 0.5, 0.0773, 0.316], ["Yb", "2a", 0, 0.4441, 0.3753], ["Cd", "2b", 0.5, 0.313, 0.7116], ["Sb", "2a", 0, 0.1573, 0.5961], ["Sb", "2b", 0.5, 0.3811, 0.0911]], "relaxed_in": "r²SCAN+rVV10", "starting_structure": "a calculated one from the Materials Project", "slab": {"atoms": 24, "thickness_A": 18.2, "surface_cell": {"a": 4.62, "b": 7.7, "gamma": 90.0}}}, "values": {"mean_surface_energy_J_per_m2": 0.64, "work_function_eV": [2.67, 3.96], "mean_tensile_surface_stress_averaged_over_directions_N_per_m": 0.6, "outer_atoms_move_out_from_slab_middle_A": [{"Na": -0.25}, {"Sb": -0.1}]}, "ground_state": {"method": "r²SCAN+rVV10", "program": "dft", "energy_above_hull_meV_per_atom": 0, "magnetic_order": "none"}, "notes_on_the_results": {"notes": ["The cut breaks 19.7 Na–Sb (3.07 to 3.57 Å), 11.3 Na–Na (3.46 to 3.52 Å) and 5.6 Na–Cd (3.65 to 3.73 Å) bonds per nm², for the two new faces together.", "Another cut of this face gives 0.44 J/m².", "The remaining notes are on the crystal's structure and ground state.", "Spin–orbit coupling takes the ground state's density of states at the Fermi level from 0.00 to 3.11 per eV per atom."]}, "run_times": {"this_property": ["The learned potential PET-OMat, first guess at the structure, which DFT may not use (12 atoms): 11 s on 4 vCPUs (AMD EPYC).", "The learned potential PET-OMat, screening and relaxations of candidate slabs, 3 runs (at most 112 atoms): from 59 s (1 face) to 5.2 min (13 faces) on 16 vCPUs (AMD EPYC), summing to 7.5 min.", "r²SCAN+rVV10 relaxation in a fixed cell, 6 runs (cell with vacuum): from 50 s (24 atoms, 40 k-points, 5 steps) to 2.6 min (48 atoms, 16 k-points, 6 steps) on 16 vCPUs (AMD EPYC), summing to 9.3 min.", "r²SCAN+rVV10 single point, 10 runs: from 33 s (12 atoms, 648 k-points) to 2.4 min (48 atoms, 36 k-points, cell with vacuum) on 16 vCPUs (AMD EPYC), summing to 12 min.", "Together these used 7.5 vCPU-hours.", "These runs were for 6 cuts of its faces together."]}}